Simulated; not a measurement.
{"formula": "Cs2TlScF6", "space_group": "Fm-3m", "property": "refractive index and optical absorption", "method": {"name": "r²SCAN with spin–orbit coupling, by independent particles, with the shift that would give HSE06's gap without the coupling, and without excitons, local fields or phonons", "program": "dft", "known_error": "In our tests it missed 15 measured gaps of compounds of Tl, Pb or Bi by 0.4 eV on average, mostly too low, and eight refractive indices were 4% too high."}, "notes": ["Each transition is smeared by 0.1 eV, which limits how well an onset is placed.", "In our tests on five halides of Tl or Pb, HSE06's gap with the coupling was 0.4 to 1.0 eV narrower than the measured one.", "The remaining notes are on the crystal's structure and ground state.", "The gap of a halide in r²SCAN is typically 25 to 35% too narrow, by our tests.", "With spin–orbit coupling a gap in r²SCAN is usually too narrow, so it needn't be nearer the real one than the gap without."], "structure": {"cell": {"a": 9.37}, "sites": [["Cs", "8c", 0.25, 0.25, 0.25], ["Tl", "4a", 0, 0, 0], ["Sc", "4b", 0.5, 0.5, 0.5], ["F", "24e", 0.2846, 0, 0]], "relaxed_in": "r²SCAN", "starting_structure": "a calculated one from the Materials Project"}, "values": {"refractive_index_at_long_wavelengths": 1.61, "electronic_permittivity": 2.6, "refractive_index_at_589_nm": 1.63, "abbe_number": 44, "onset_of_direct_absorption_at_1_per_μm_eV": 6.02, "onset_above_band_gap_eV": 0.11, "onset_of_direct_absorption_at_10_per_μm_eV": 6.06, "direct_absorption_at_589_nm_per_μm": 0, "efficiency_of_an_ideal_solar_cell_0.5_μm_thick_by_direct_absorption_percent": 0.0}, "ground_state": {"method": "r²SCAN", "program": "dft", "energy_above_hull_meV_per_atom": 0, "magnetic_order": "none"}, "notes_on_the_results": {"notes": ["Every transition is moved up by 0.80 eV, which without the coupling would make the least direct gap 6.60 eV, as in HSE06. The coupling narrows r²SCAN's least direct gap by 0.58 eV, to 5.21 eV, which the shift makes 6.02 eV. It narrows r²SCAN's band gap by 0.39 eV, and the same change turns the 6.29 eV in HSE06 into 5.91 eV.", "Up to 13 eV, the mean ε₂, smoothed by 0.1 eV, has 5 peaks, of which the lowest in energy and the most prominent are 2.4 at 6.3 eV, 2.7 at 7.5 eV, 3.7 at 9.2 eV and 2.5 at 12.0 eV.", "Without the coupling, by the same functional and shift, absorption would reach 1 per μm at 6.60 eV, which is 0.31 eV above its band gap of 6.29 eV; the index at 589 nm would be 1.63; the Abbe number would be 46.8; a film's efficiency would be 0.0%."]}, "run_times": {"this_property": ["r²SCAN single point (10 atoms, 4×4×4 k-mesh): 5 s on 4 vCPUs (AMD EPYC).", "HSE06 single point with band energies (10 atoms, 3×3×3 k-mesh, bands at 4 k-points): 8 s on 16 vCPUs (AMD EPYC).", "r²SCAN+SOC single point with band energies (10 atoms, 4×4×4 k-mesh, with a search for the band edges over many further k-points): 5 s on 16 vCPUs (AMD EPYC).", "r²SCAN+SOC single point with independent-particle optics (10 atoms, 5×5×5 k-mesh, 30×30×30 k-mesh for the optics, 180 bands): 6.7 min on 16 vCPUs (AMD EPYC).", "r²SCAN single point with independent-particle optics (10 atoms, 5×5×5 k-mesh, 30×30×30 k-mesh for the optics, 90 bands): 51 s on 16 vCPUs (AMD EPYC).", "r²SCAN single point with independent-particle optics (10 atoms, 5×5×5 k-mesh, 90 bands, k·p interpolation between the k-points): 26 s on 4 vCPUs (Intel Xeon).", "Together these used 2.1 vCPU-hours."]}}